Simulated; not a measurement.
{"formula": "Ru2VSi", "space_group": "Fm-3m", "property": "relaxed structure and ground state", "method": {"name": "revPBE", "program": "dft", "in_general": "The crystal is relaxed with density functional theory in a plane-wave PAW code, using revPBE, a GGA functional, with spin. DFT starts from a learned potential's guess (PET-MAD or PET-OMat) where that lies near the starting structure, and from the starting structure too where the guess goes far. A few collinear magnetic orders are tried wherever a moment survives, and the relaxation keeps the starting symmetry unless such an order lowers it. All this is at 0 K, for perfectly ordered crystals, without zero-point energy, spin–orbit coupling, a Hubbard U or long-range dispersion forces."}, "structure": {"cell": {"a": 5.956}, "sites": [["Ru", "8c", 0.25, 0.25, 0.25], ["V", "4a", 0, 0, 0], ["Si", "4b", 0.5, 0.5, 0.5]], "relaxed_in": "revPBE", "starting_structure": "a calculated one from the Materials Project", "before_relaxation": {"space_group": "Fm-3m", "cell": {"a": 5.907}, "sites": [["Ru", "8c", 0.25, 0.25, 0.25], ["V", "4a", 0, 0, 0], ["Si", "4b", 0.5, 0.5, 0.5]]}}, "values": {"volume_Å3_per_atom": 13.2, "density_g_per_cm3": 8.84, "formation_energy_eV_per_atom": -0.549, "band_gap_eV": 0.0, "magnetic_order": "antiferromagnetic", "net_spin_moment_μB_per_formula_unit": 0.0, "largest_atomic_spin_moment_μB": 0.85}, "notes_on_the_results": {"notes": ["Relaxed Ru₂VSi: space group Fm-3m, 4 atoms in the primitive cell, 13.20 Å³ per atom, 8.84 g/cm³", "Neighbours: Ru has 4 Si at 2.58 Å, 4 V at 2.58 Å and 6 Ru at 2.98 Å. V has 8 Ru at 2.58 Å and 6 Si at 2.98 Å. Si has 8 Ru at 2.58 Å and 6 V at 2.98 Å.", "Formation energy: −0.549 eV per atom, from hcp Ru (space group P6_3/mmc), bcc V (space group Im-3m) and Si (space group Fd-3m).", "Magnetism: antiferromagnetic, with no net moment. Spins are opposed in 2/3 of the V–V pairs at 4.21 Å and in none at 5.96 Å. The spins form alternating (100) layers, 3.0 Å apart. The moments within atomic spheres, whose radii are about 0.4 of each atom's shortest bond and so grow with it, are V ±0.85 μB.", "This is the lowest state found from five collinear starts. On the structure relaxed from parallel spins, rougher runs with fewer k-points give the states these energies in meV per V, by the share of V–V pairs that are opposed: this order (2/3 at 4.21 Å and none at 5.96 Å), −5.9; parallel, 0; half at 4.21 Å and all at 5.96 Å, +8.8; 2/3 at 4.21 Å and 1/3 at 5.96 Å, +10.7. With each relaxed and with the full k-points, this state lies 7.6 meV per V below parallel spins. The list leaves out the state without moments, which lies at +80.", "Band gap (revPBE): none, so it is a metal. The density of states at the Fermi level, averaged over about 0.1 eV, is 0.60 per eV per atom."]}, "run_times": {"this_calculation": ["The learned potential PET-OMat, first guess at the structure, which DFT may not use (4 atoms): 7 s on 4 vCPUs (Intel Xeon).", "revPBE single point, 9 runs: from 4 s (4 atoms, 9×9×9 k-mesh, light settings) to 29 s (8 atoms, 2,048 k-points, spin-polarised) on 4 vCPUs, summing to 1.7 min.", "revPBE relaxation, 2 runs (4 atoms, spin-polarised): 15 s (16×16×16 k-mesh, 4 steps) and 17 s (9×9×9 k-mesh, 5 steps) on 4 vCPUs.", "revPBE relaxation (8 atoms, 2,048 k-points, spin-polarised, 7 steps): 13 s on 16 vCPUs (AMD EPYC).", "revPBE single point with band energies (8 atoms, 2,048 k-points, bands at 207 k-points, spin-polarised): 15 s on 16 vCPUs (AMD EPYC).", "Together these used 17 vCPU-minutes."]}}